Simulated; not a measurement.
{"formula": "Ge", "space_group": "P4_32_12", "property": "Seebeck coefficient against doping and temperature", "of": {"carriers": "holes"}, "method": {"name": "Boltzmann equation at a constant relaxation time, on r²SCAN's bands with spin–orbit coupling", "program": "The DFT code and BoltzTraP2 26.3.1", "known_error": "In our tests on 18 doped crystals with gaps under 1 eV in r²SCAN, it missed 76 measured coefficients by 24 μV/K in the median, and nine in ten by under 100."}, "notes": ["BoltzTraP2 interpolated the bands from 532 k-points that symmetry leaves distinct, and misses further points near the edges by about 4 meV.", "Each mass is that of one parabolic band with as many holes and the same conductivity or Seebeck coefficient. Those are of the holes alone, and count the undoped crystal's own among them.", "The values without an axis are for grains of all orientations side by side.", "While one sign of carrier conducts, the coefficient depends on how the relaxation time changes with energy, and not on its length. The second set of values has scattering in proportion to the density of states, which in doped crystals missed measurements by more, nearly always falling short, and sometimes had the wrong sign.", "Doping only moves the Fermi level in the static crystal's bands, which is crude at 10²¹ per cm³. Phonon drag and polarons are left out, and whether the crystal can be so doped or so heated isn't calculated.", "The remaining notes are on the crystal's structure and ground state.", "The measured crystal that matches it was made under high pressure, and may be only metastable at normal pressure.", "A real form can lie above another if it is made at high pressure or temperature. DFT can also misrank two forms, as r²SCAN puts rutile above anatase, and hcp Co above bcc."], "caution": "Some of these results are doubtful; see the notes after them.", "structure": {"cell": {"a": 5.948, "c": 7.09}, "sites": [["Ge", "4a", 0.0846, 0.0846, 0], ["Ge", "8b", 0.1272, 0.6692, 0.9944]], "relaxed_in": "r²SCAN", "starting_structure": "a measured one from the Crystallography Open Database"}, "values": {"net_doping_per_cm3": [1e+18, 1e+19, 1e+20, 1e+21], "seebeck_coefficient_microvolt_per_K": {"300 K": [534, 337, 156, 51], "600 K": [625, 439, 248, 96], "900 K": [8, 459, 305, 132]}, "seebeck_coefficient_with_scattering_by_density_of_states_microvolt_per_K": {"300 K": [480, 284, 101, 20], "600 K": [461, 369, 179, 41], "900 K": [-360, 180, 230, 68]}, "seebeck_coefficient_by_axis_microvolt_per_K": {"a": {"300 K": [528, 331, 149, 44], "600 K": [616, 428, 237, 85], "900 K": [16, 448, 292, 120]}, "c": {"300 K": [572, 375, 192, 70], "600 K": [667, 486, 293, 125], "900 K": [-16, 494, 345, 161]}}, "conductivity_over_relaxation_time_1e18_per_ohm_m_s": {"300 K": [0.093, 0.92, 8.5, 58], "600 K": [0.075, 0.74, 7.0, 54], "900 K": [0.22, 0.63, 5.9, 48]}, "conductivity_over_relaxation_time_by_axis_1e18_per_ohm_m_s": {"a": {"300 K": [0.12, 1.2, 11, 65], "600 K": [0.091, 0.9, 8.4, 58], "900 K": [0.25, 0.73, 6.7, 50]}, "c": {"300 K": [0.037, 0.37, 3.9, 46], "600 K": [0.042, 0.42, 4.3, 45], "900 K": [0.17, 0.45, 4.3, 42]}}, "undoped_seebeck_coefficient_microvolt_per_K": {"600 K": -258, "900 K": -194}, "undoped_seebeck_coefficient_with_scattering_by_density_of_states_microvolt_per_K": {"600 K": -567, "900 K": -375}, "undoped_seebeck_coefficient_by_axis_microvolt_per_K": {"a": {"600 K": -226, "900 K": -186}, "c": {"600 K": -357, "900 K": -216}}, "undoped_conductivity_over_relaxation_time_1e18_per_ohm_m_s": {"600 K": 0.014, "900 K": 0.25}, "undoped_conductivity_over_relaxation_time_by_axis_1e18_per_ohm_m_s": {"a": {"600 K": 0.016, "900 K": 0.27}, "c": {"600 K": 0.01, "900 K": 0.19}}, "undoped_carriers_of_each_sign_per_cm3": {"600 K": 5.2e+16, "900 K": 1.2e+18}, "fermi_level_below_the_valence_band_top_eV": {"300 K": [-0.1, -0.04, 0.04, 0.19], "600 K": [-0.26, -0.14, -0.01, 0.18], "900 K": [-0.4, -0.27, -0.08, 0.15]}, "conductivity_mass_in_electron_masses": {"300 K": [0.3, 0.31, 0.33, 0.48], "600 K": [0.38, 0.38, 0.4, 0.53], "900 K": [0.47, 0.47, 0.48, 0.59]}, "seebeck_mass_in_electron_masses": {"300 K": [1.4, 1.4, 1.4, 1.7], "600 K": [1.5, 1.5, 1.6, 1.7], "900 K": [1.6, 1.6, 1.6, 1.7]}, "highest_power_factor_over_relaxation_time_1e10_W_per_m_K2_s": {"300 K": 21, "600 K": 56, "900 K": 86}, "doping_at_that_power_factor_per_cm3": {"300 K": 3e+20, "600 K": 4e+20, "900 K": 7e+20}, "seebeck_coefficient_at_that_power_factor_microvolt_per_K": {"300 K": 97, "600 K": 145, "900 K": 161}, "with_a_coefficient_of_at_least_100_microvolt_per_K": {"highest_power_factor_over_relaxation_time_1e10_W_per_m_K2_s": {"300 K": 21}, "doping_at_that_power_factor_per_cm3": {"300 K": 3e+20}, "seebeck_coefficient_at_that_power_factor_microvolt_per_K": {"300 K": 103}}, "gap_of_these_bands_eV": 0.7}, "ground_state": {"method": "r²SCAN", "program": "dft", "energy_above_hull_meV_per_atom": 177, "magnetic_order": "none"}, "notes_on_the_results": {"notes": ["The undoped crystal's own electrons and holes change the coefficient by 10 μV/K or more up to 10¹⁸ per cm³ at 600 K and up to 10¹⁹ at 900 K, and the second set's often at heavier doping and lower temperature too. Those values hang on the gap, and on giving electrons and holes the same relaxation time. r²SCAN usually makes a gap too narrow. HSE06 gives these bands a gap of 0.93 eV.", "The bands have a gap of 0.70 eV, against a gap of 0.72 eV without spin–orbit coupling.", "Within 0.3 eV of their top, the valence bands have maxima at a point near k = (0.35, 0.33, 0) (4 valleys), at a point near k = (0.35, 0.35, 0) (4 valleys, in one spin–orbit branch, 0.10 eV lower), at a point near k = (0.35, 0.35, 0) (4 valleys, in one spin–orbit branch, 0.14 eV lower) and at Γ (one valley, 0.28 eV lower). Here k is in the reciprocal axes of the conventional cell. Valleys with a barrier of under 15 meV between them count as one. Where the coupling parts the spins, a valley that is named for a point may lie beside it.", "The undoped values hang on the gap, and the coefficient above all on the assumption that electrons and holes have the same relaxation time. At 600 K they hold only for a perfect crystal, since a real one's defects can outnumber so few carriers. At 300 K the gap is too wide for the sums to give them.", "The highest power factor is sought among the dopings of 10¹⁷ to 10²¹ per cm³ that give the coefficient the carriers' own sign, and leave the Fermi level within 0.5 eV of the gap. At 300 K its coefficient is under 100 μV/K in size, so the carriers' own conduction of heat would leave a poor thermoelectric.", "The remaining notes are on the crystal's structure and ground state.", "Another structure of this formula, a measured one (COD 9011999) in space group Fd-3m, lies 176 meV per atom below the crystal.", "At its size, the gap in r²SCAN is typically 20 to 40% too narrow, by our tests, and can be under half the real one."]}, "run_times": {"this_property": ["r²SCAN+SOC single point with band energies, 5 runs (12 atoms, 72 k-points): from 19 s (bands at 24 k-points) to 75 s (bands at 129 k-points) on 16 vCPUs (AMD EPYC), summing to 4.5 min.", "BoltzTraP2, band interpolation and Boltzmann transport (12 atoms, 24 bands, 532 irreducible k-points): 12 s on 4 vCPUs (AMD EPYC).", "BoltzTraP2, band interpolation and search for valleys (12 atoms, 24 bands, 532 irreducible k-points): 9 s on 4 vCPUs (AMD EPYC).", "Together these used 73 vCPU-minutes."]}}